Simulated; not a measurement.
{"formula": "C5H9Cl5MoNO2", "space_group": "P2_1", "property": "surface energy and band edges", "of": {"face": "(1 1 0)", "terminations": ["H (out of HCl2), with HCl at 0.86 Å beneath it as cut", "O, with 2 Cl (out of HCl2) at 0.49 Å and H at 0.69 Å beneath it as cut"]}, "method": {"name": "r²SCAN+rVV10 on a slab", "program": "dft"}, "notes": ["The cut isn't flat, but goes round some atoms.", "The slab's two sides differ, so its energy and stress are their means, and any pair of numbers is in the order of the terminations.", "The slab is bare and stoichiometric. A learned potential (PET-OMat) chose its cut.", "The remaining notes are on the crystal's structure and ground state.", "Without a U, the gap in r²SCAN+rVV10 of a compound with moments on an open d shell can be several times too narrow.", "r²SCAN+rVV10 can choose the wrong magnetic order, or give one to a crystal that really has none."], "caution": "Some of these results are doubtful; see the notes after them.", "values": {"mean_surface_energy_J_per_m2": null, "ionisation_energy_eV": null, "electron_affinity_eV": null}, "structure": {"cell": {"a": 7.994, "b": 6.532, "c": 11.443, "beta": 96.25}, "sites": [["N", "2a", 0.1427, 0.0051, 0.2106], ["H", "2a", 0.0391, 0.8751, 0.6475], ["H", "2a", 0.049, 0.298, 0.1606], ["H", "2a", 0.0664, 0.6129, 0.6161], ["H", "2a", 0.0853, 0.8644, 0.1987], ["H", "2a", 0.1085, 0.6071, 0.8304], ["H", "2a", 0.2146, 0.0245, 0.142], ["H", "2a", 0.2176, 0.1918, 0.4831], ["H", "2a", 0.2667, 0.3353, 0.3604], ["H", "2a", 0.3849, 0.0113, 0.3103], ["Mo", "2a", 0.3825, 0.0802, 0.8563], ["C", "2a", 0.009, 0.1696, 0.2114], ["C", "2a", 0.01, 0.222, 0.3407], ["C", "2a", 0.1955, 0.2045, 0.3878], ["C", "2a", 0.2162, 0.8246, 0.3968], ["C", "2a", 0.2529, 0.011, 0.3262], ["O", "2a", 0.0949, 0.7187, 0.3805], ["O", "2a", 0.3223, 0.8577, 0.7979], ["Cl", "2a", 0.1294, 0.1899, 0.9296], ["Cl", "2a", 0.3239, 0.3108, 0.7009], ["Cl", "2a", 0.3311, 0.5714, 0.1784], ["Cl", "2a", 0.3705, 0.7875, 0.5178], ["Cl", "2a", 0.478, 1.0057, 0.0559]], "relaxed_in": "r²SCAN+rVV10", "starting_structure": "a measured one from the Crystallography Open Database", "slab": {"atoms": 184, "thickness_A": 20.2, "surface_cell": {"a": 10.32, "b": 11.44, "gamma": 94.8}}}, "ground_state": {"method": "r²SCAN+rVV10", "program": "dft", "energy_above_hull_meV_per_atom": 144, "magnetic_order": "ferromagnetic", "kind_of_order_is_decided_in_this_method": false}, "notes_on_the_results": {"notes": ["As cut, the slab has an electric field inside, from a polar cut or from charge that passes between its sides, and it wasn't relaxed. Another termination of this face needn't have one. Such a field tilts a slab's levels, and makes its energy depend on its thickness. So its figures are unreliable, and none is given as a value.", "The cut breaks only long contacts and hydrogen bonds, 0.8 Mo–Cl (3.12 Å) and 0.8 H···Cl (2.42 Å) per nm², for the two new faces together.", "The remaining notes are on the crystal's structure and ground state.", "The magnetic order is undecided, since the lowest states are too close to rank with confidence."], "on_the_method": {"known_error": "None applies, since it gives no value."}}, "run_times": {"this_property": ["The learned potential PET-OMat, first guess at the structure, which DFT may not use (46 atoms): 18 s on 4 vCPUs (Intel Xeon).", "The learned potential PET-OMat, screening and relaxations of candidate slabs, 6 runs: from 8 s (at most 96 atoms) to 9.9 min (at most 200 atoms, 6 faces) on 16 vCPUs, summing to 34 min.", "r²SCAN+rVV10 relaxation in a fixed cell, 4 runs (spin-polarised, cell with vacuum): from 30 s (46 atoms, 9 k-points, 10 steps) to 2.2 min (92 atoms, 9 k-points, 7 steps) on 16 vCPUs, summing to 6.2 min.", "r²SCAN+rVV10 single point, 13 runs (spin-polarised): from 12 s (46 atoms, 4 k-points, cell with vacuum) to 3.4 min (138 atoms, 8 k-points, cell with vacuum) on 16 vCPUs, summing to 14 min.", "r²SCAN+rVV10 single point with band energies, 3 runs (spin-polarised): from 9 s (46 atoms, 18 k-points, bands at 1 k-point) to 4.9 min (138 atoms, 8 k-points, bands at 14 k-points, cell with vacuum) on 16 vCPUs, summing to 6.0 min.", "HSE06 single point with band energies (46 atoms, 18 k-points, bands at 3 k-points, spin-polarised): 1.8 min on 32 vCPUs (Intel Xeon).", "HSE06 single point, 2 runs (4 k-points, spin-polarised, cell with vacuum): 91 s (92 atoms) and 93 s (46 atoms) on 16 vCPUs.", "Together these used 18 vCPU-hours.", "These runs were for 5 cuts of its faces together."]}}